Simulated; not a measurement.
{"formula": "La2Ir3PdGa4", "space_group": "P-4m2", "property": "relaxed structure and formation energy", "method": {"name": "r²SCAN", "program": "dft", "known_error": "On alloys and other crystals with few anions or none in our tests, it missed measured formation enthalpies by 0.05 eV per atom and volumes by 1.5% on average. Its competing phases and elements may have used any of our builds. Put on one zero, their energies agreed within 0.13 meV per atom in nine of ten, but about one magnetic run in fifty ended in another state."}, "notes": ["A learned potential took the relaxation's first steps, and DFT finished it. No distortion of lower symmetry was looked for, except any that an order of spins or orbitals brings, so the crystal may be unstable against one.", "The values with spin–orbit coupling rest on a further run, with no atom moved. All the others leave it out.", "The hull is built from a list of measured and predicted phases of these elements, in the same method. Most of those were relaxed by a learned potential and then loosely by DFT, which in a few left the potential's cell as it was.", "In our tests the cohesive energies of 22 transition metals missed by 0.4 eV per atom on average, and a compound carries its elements' errors in proportion.", "The states at the Fermi level are averaged over about 0.1 eV.", "A label such as Ir1 counts that element's sites, in the structure's order.", "Our list of phases has no other structure of this formula, so none was compared."], "values": {"formation_energy_eV_per_atom": -0.83, "energy_above_hull_meV_per_atom": 4, "cohesive_energy_eV_per_atom": 5.3, "band_gap_eV": 0.0, "states_at_fermi_level_per_eV_per_atom": 0.57, "unenhanced_sommerfeld_coefficient_mJ_per_K2_per_mol_of_atoms": 1.35, "density_g_per_cm3": 10.82, "volume_Å3_per_atom": 19.03, "magnetic_order": "none", "formation_energy_with_spin_orbit_eV_per_atom": -0.82, "band_gap_with_spin_orbit_eV": 0.0, "states_at_fermi_level_with_spin_orbit_per_eV_per_atom": 0.58, "dimensions_of_bonding": 3, "is_polar": false, "nearest_neighbours_Å": {"Ir–Ga": 2.51, "Pd–Ga": 2.51, "La–Ir": 3.27}, "neighbours": {"La": "6 Ir (4 at 3.27 and 2 at 3.36 Å), 8 Ga (4 at 3.29 and 4 at 3.36 Å) and 2 Pd at 3.36 Å", "Ir1": "4 Ga at 2.51 Å, 4 Pd at 3.03 Å and 4 La at 3.36 Å [distorted cuboctahedron]", "Ir2": "5 Ga (1 at 2.51 and 4 at 2.54 Å) and 4 La at 3.27 Å", "Pd": "4 Ga at 2.51 Å, 4 Ir at 3.03 Å and 4 La at 3.36 Å [distorted cuboctahedron]", "Ga1 and Ga2": "4 Ir at 2.54 Å, 4 Ga at 3.03 Å and 4 La at 3.36 Å [distorted cuboctahedron]", "Ga3": "3 Ir at 2.51 Å, 2 Pd at 2.51 Å and 4 La at 3.29 Å"}, "lowest_mixture_of_other_formulas": [{"formula": "LaIr2Ga2", "space_group": "P4/nmm", "share_of_atoms": 0.667, "formation_energy_eV_per_atom": -0.823, "structure_is_from": "OQMD"}, {"formula": "La2IrPd3Ga4", "space_group": "P-4m2", "share_of_atoms": 0.333, "formation_energy_eV_per_atom": -0.856, "structure_is_from": "Alexandria"}], "energy_above_that_mixture_meV_per_atom": 4}, "structure": {"cell": {"a": 4.289, "c": 10.348}, "sites": [["La", "2g", 0, 0.5, 0.2504], ["Ir", "1a", 0, 0, 0], ["Ir", "2g", 0, 0.5, 0.6316], ["Pd", "1b", 0.5, 0.5, 0], ["Ga", "1c", 0.5, 0.5, 0.5], ["Ga", "1d", 0, 0, 0.5], ["Ga", "2g", 0, 0.5, 0.8738]], "relaxed_in": "r²SCAN", "before_relaxation": {"source": "a calculated one from the Alexandria database", "space_group": "P-4m2", "cell": {"a": 4.324, "c": 10.395}, "sites": [["La", "2g", 0, 0.5, 0.249], ["Ir", "1a", 0, 0, 0], ["Ir", "2g", 0, 0.5, 0.6322], ["Pd", "1b", 0.5, 0.5, 0], ["Ga", "1c", 0.5, 0.5, 0.5], ["Ga", "1d", 0, 0, 0.5], ["Ga", "2g", 0, 0.5, 0.8735]]}}, "notes_on_the_results": {"notes": ["The formation energy is relative to double hcp La, fcc Ir, fcc Pd (ferromagnetic in r²SCAN, unlike the real metal; the moments lower that metal by about 10 meV per Pd atom) and α-Ga.", "No lower state came from starting with parallel or opposed spins."]}, "run_times": {"relaxation_and_ground_state": ["The learned potential PET-MAD, first guess at the structure, which DFT may not use (10 atoms): 15 s on 4 vCPUs (AMD EPYC).", "r²SCAN single point, 8 runs (10 atoms): from 13 s (196 k-points, light settings) to 36 s (192 k-points, spin-polarised, light settings) on 4 vCPUs (AMD EPYC), summing to 3.1 min.", "r²SCAN single point, 4 runs (20 atoms, spin-polarised, light settings): from 18 s (98 k-points) to 27 s (96 k-points) on 16 vCPUs (AMD EPYC), summing to 89 s.", "r²SCAN relaxation (10 atoms, 196 k-points, 4 steps): 34 s on 4 vCPUs (AMD EPYC).", "r²SCAN single point with band energies (10 atoms, 256 k-points, bands at 126 k-points): 17 s on 16 vCPUs (AMD EPYC).", "r²SCAN single point with density of states (10 atoms, 147 k-points, 1,176-point k-mesh for the density of states): 38 s on 4 vCPUs (AMD EPYC).", "r²SCAN+SOC single point with density of states (10 atoms, 147 k-points, 1,176-point k-mesh for the density of states): 42 s on 16 vCPUs (AMD EPYC).", "Together these used 58 vCPU-minutes."]}}